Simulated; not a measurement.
{"formula": "Na3U2HfN6", "space_group": "C2/m", "property": "plasma frequency and Fermi velocity", "method": {"name": "r²SCAN", "program": "The DFT code and BoltzTraP2 26.3.1", "known_error": "In our tests on 28 metals, its plasma frequencies missed the measured ones by 13% in the median and were mostly too high, most of all in the magnets Fe and FeSn, at 1.7 and 2.6 times the measured."}, "notes": ["BoltzTraP2 interpolated the bands from 11176 irreducible k-points. The sums over the Fermi surface are at 300 K, without spin–orbit coupling. The plasma frequency is Drude's, unscreened. All electrons are taken to have one mean free path λ, which isn't calculated. Correlations that make electrons heavier are left out.", "In reality an actinide's 5f bands are much changed by spin–orbit coupling and by correlation, which are left out, so these figures are only a rough guide wherever those bands reach the Fermi level.", "These are the figures of the magnetic order that is given, and can change much with that order.", "The remaining notes are on the crystal's structure and ground state.", "A partly filled 5f shell has several states in r²SCAN, and a calculation can end in one that is up to 0.1 eV per atom above the lowest, with another gap and another ranking of the magnetic orders. In our tests, r²SCAN's volumes for metals with moments on uranium ran from 4% too small to 7% too large. In our tests against measurement, r²SCAN bound U₂N₃ too strongly, by 0.12 to 0.15 eV per atom, though it had UN's formation energy right.", "The ground state's two gaps alone don't show whether spin–orbit coupling has inverted the bands.", "r²SCAN can give a metal moments that are too large, or that the real one lacks, and can choose the wrong order."], "caution": "Some of these results are doubtful; see the notes after them.", "values": {"plasma_frequency_eV": 0.34, "rms_fermi_velocity_1e5_m_per_s": 0.97, "resistivity_times_mean_free_path_1e-16_ohm_m2": 411, "lowest_plasma_frequency_eV": 0.03, "highest_plasma_frequency_eV": 0.42, "resistivity_times_mean_free_path_along_best_axis_1e-16_ohm_m2": 275, "resistivity_times_mean_free_path_along_worst_axis_1e-16_ohm_m2": null}, "structure": {"cell": {"a": 5.885, "b": 10.196, "c": 5.972, "beta": 109.14}, "sites": [["Na", "2a", 0, 0, 0], ["Na", "4g", 0, 0.3366, 0], ["U", "4h", 0, 0.1667, 0.5], ["Hf", "2d", 0, 0.5, 0.5], ["N", "4i", 0.2281, 0, 0.6874], ["N", "8j", 0.2295, 0.3328, 0.6868]], "relaxed_in": "r²SCAN", "starting_structure": "a calculated one from the Alexandria database"}, "ground_state": {"method": "r²SCAN", "program": "dft", "energy_above_hull_meV_per_atom": 0, "magnetic_order": "antiferromagnetic", "kind_of_order_is_decided_in_this_method": false}, "notes_on_the_results": {"notes": ["The plasma frequency is 0.42 eV along a, 0.42 along b and 0.03 normal to the ab plane, with a root mean square of 0.34. On their own k-mesh, these sums have 0.068 states per eV and atom at the Fermi level.", "The resistivity times λ is 275 × 10⁻¹⁶ Ω m² along a, 275 along b and 62000 normal to the ab plane, with a harmonic mean of 411. A product of over 999 isn't given as a value, since it is only rough, and the k-mesh's noise can make it far too low.", "A plasma frequency under 0.2 eV may be mostly the k-mesh's noise.", "The remaining notes are on the crystal's structure and ground state.", "The ground state's moments on uranium are the spins alone, without the orbital moments that spin–orbit coupling brings. The real moments on uranium, and their order, may be quite different, and in many such metals they vanish.", "The magnetic order is undecided, since the lowest states are too close to rank with confidence.", "The ground state's Fermi level lies about 0.3 eV above a gap of about 1.0 eV, with 2 electrons between them for every 24 atoms. DFT can miss strong correlation in the 5f bands of uranium, so the real states at the Fermi level may be quite different."]}, "run_times": {"this_property": ["r²SCAN single point with band energies, 35 runs (24 atoms, 324 k-points, spin-polarised): from 89 s (bands at 78 k-points) to 6.3 min (bands at 657 k-points) on 16 vCPUs (Intel Xeon), summing to 1.9 h.", "BoltzTraP2, band interpolation and Boltzmann transport, 4 runs (24 atoms, 4 bands): from 2 s (78 irreducible k-points) to 8 s (1,398 irreducible k-points) on 4 vCPUs (AMD EPYC), summing to 15 s.", "BoltzTraP2, band interpolation and Boltzmann transport, 2 runs (24 atoms, 4 bands): 49 s (4,014 irreducible k-points) and 7.6 min (11,176 irreducible k-points) on 32 vCPUs (AMD EPYC).", "Together these used 34 vCPU-hours."]}}